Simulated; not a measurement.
{"material": "amorphous In₆₆Sn₂₃Zr₁₁ oxide", "nominal_atomic_percent": {"In": 24.72, "O": 62.55, "Sn": 8.61, "Zr": 4.12}, "how_its_cells_were_made": "The learned potential PET-MAD-S 1.6 cooled 6 melts of about 97 atoms (starting temperature 3600 to 4200 K) at 80 to 280 K/ps, with its pressure corrected to DFT's, to 45% of their starting temperature, and then to 300 K in a few ps. VASP, in r²SCAN+rVV10 without spin, then relaxed each glass's atoms and volume at 0 K. Springs kept the hot anions from pairing. So fast a quench leaves more disorder than a real glass has, and the composition may really crystallise or unmix.", "cell": "Number 5 of 6. One cell's values scatter about the glass's.", "atoms_in_the_cell": {"In": 24, "O": 60, "Sn": 8, "Zr": 4}, "structure": {"method": "A learned potential's quench, last relaxed in r²SCAN+rVV10 by our DFT code.", "cubic_cell_side_angstrom": 10.84, "positions_angstrom": {"In": [[9.87, 1.16, 9.86], [0.79, 4.83, 4.33], [8.76, 10.01, 3.52], [0.87, 8.26, 5.44], [5.56, 6.27, 2.08], [0.86, 8.71, 10.25], [2.71, 8.03, 2.62], [1.5, 1.04, 6.49], [6.86, 9.39, 6.34], [4.65, 1.03, 6.53], [5.67, 9.5, 3.27], [9.6, 10.44, 7.15], [3.21, 8.89, 8.02], [3.15, 6.24, 10.24], [8.35, 6.93, 5.02], [9.91, 3.51, 7.6], [0.1, 4.36, 0.08], [7.64, 1.68, 1.58], [9.2, 7.03, 8.25], [3.11, 3.76, 1.63], [6.78, 4.14, 6.72], [6.03, 6.81, 8.27], [0.35, 1.77, 2.61], [7.76, 1.91, 4.64]], "O": [[9.77, 8.26, 9.89], [8.7, 8.51, 6.8], [8.31, 0.11, 5.56], [1.05, 8.26, 1.38], [3.13, 2.42, 6.06], [9.04, 8.72, 1.79], [6.17, 4.7, 8.73], [0.66, 4.41, 8.84], [3.08, 0.02, 7.51], [7.07, 5.34, 0.89], [0.02, 6.72, 6.85], [9.93, 8.34, 4.22], [9.36, 1.19, 3.18], [9.03, 3.46, 0.82], [3.32, 2.36, 10.63], [8.5, 3.28, 6.07], [1.32, 1.12, 4.41], [1.88, 5.19, 0.64], [3.41, 4.99, 8.44], [0.67, 10.69, 9.73], [8.69, 0.27, 0.51], [5.32, 2.21, 8.27], [4.25, 4.85, 3.04], [3.68, 2.23, 3.12], [2.62, 7.47, 6.5], [1.09, 3.67, 2.66], [1.86, 7.39, 9.01], [6.06, 10.74, 7.57], [9.87, 5.87, 1.29], [1.78, 0.48, 1.81], [2.73, 5.15, 5.38], [5.85, 2.56, 5.46], [4.04, 9.92, 2.05], [7.63, 6.11, 6.84], [0.65, 9.87, 6.69], [5.24, 5.11, 5.73], [1.23, 6.8, 3.65], [7.42, 7.68, 9.44], [4.54, 7.83, 9.37], [0.49, 2.2, 0.19], [9.67, 5.55, 3.92], [9.02, 5.03, 9.04], [3.91, 7.33, 1.06], [7.19, 6.11, 3.43], [5.24, 7.97, 6.69], [6.95, 0.32, 3.03], [7.44, 3.22, 3.02], [8.45, 10.57, 8.9], [7.19, 8.69, 4.42], [10.63, 1.5, 7.67], [4.52, 4.72, 0.19], [2.14, 9.35, 4.08], [6.2, 10.33, 10.41], [6.35, 8.41, 1.31], [8.35, 2.45, 8.96], [3.07, 9.89, 10.25], [0.59, 4.05, 6.23], [6.47, 2.39, 10.7], [4.55, 7.58, 3.7], [4.57, 10.7, 4.73]], "Sn": [[6.78, 0.97, 9.15], [4.74, 9.09, 0.23], [4.48, 3.56, 9.43], [4.16, 6.73, 5.43], [10.44, 7.38, 2.45], [8.41, 4.87, 2.4], [2.97, 0.31, 3.51], [2.1, 0.82, 10.72]], "Zr": [[7.64, 4.16, 10.21], [1.59, 5.47, 7.37], [8.07, 9.1, 10.81], [4.14, 3.56, 4.7]]}}, "density": {"method": "The volume that VASP's r²SCAN+rVV10 gave after the learned potential's quench.", "known_error": "It was 4% from the measured density (root mean square) in 45 oxide glasses and dense films.", "g_per_cm3": 6.56}, "thermal_conductivity": {"method": "Calculated by the harmonic theory of Allen and Feldman, in r²SCAN+rVV10 without spin, by our plane-wave PAW DFT code. That relaxed the cell's atoms again at its volume, to 0.003 eV/Å, and found its force constants by perturbation theory, at 500 eV and Γ. They were interpolated to 4×4×4 wavevectors, with the long-ranged forces of the Born charges. A mode's diffusivity sums its couplings to the others by the heat flux, and we gave that sum's delta function a Gaussian's standard deviation of 1.1 meV, which is four spacings of the lower half of the modes. The modes have Bose–Einstein statistics, and the structure is frozen at every temperature. Anharmonicity, the long free paths of sound waves, any electrons' heat and a film's interfaces are left out.", "known_error": "It usually reads low, and it failed its check on films. For about 55 bulk oxide glasses at room temperature, it gave a median 0.8 of the measured value, and 0.65 to 1.1 for eight in ten. About a quarter of those were measured as diffusivities, which we multiplied by our own heat capacities. For 19 oxide and nitride films the median was 0.8 too, but that range was 0.5 to 1.6, and it predicted the changes between one laboratory's films no better than assuming none. In–Zn and In–Ga–Zn oxides read 0.45 to 0.75, and no oxide of Hf or Zr could be checked. Other temperatures are nearly unchecked, and the cold values can be much lower still, as Si₃N₄'s was at 100 K.", "at_300_k_w_per_m_k": 0.814, "along_x_y_and_z_at_300_k_w_per_m_k": [0.837, 0.805, 0.8], "by_temperature_w_per_m_k": {"100 K": 0.445, "150 K": 0.592, "200 K": 0.694, "250 K": 0.765, "300 K": 0.814, "400 K": 0.873, "500 K": 0.905, "600 K": 0.925}}, "dielectric_response": {"method": "Perturbation theory in r²SCAN+rVV10 by our DFT code, on a shifted 2×2×2 mesh, with the ions' part from the harmonic modes at Γ. One soft mode can dominate that part in a cell.", "known_error": "These weren't themselves checked against measurements. In 356 oxide cells both constants were a median 2% above those of a method in VASP, whose static constant erred by about 25% against measured oxides. That one was 1.6 to 1.8 times too high for five of nine films with much La or Zr, and only 0.4 to 0.6 of the four highest measured constants, those of Nb₂O₅, SrTa₂O₆, LaLuO₃ and a bismuth borate.", "electronic_dielectric_constant": 4.36, "static_dielectric_constant": 15.5, "mean_born_charges_e": {"In": 3.31, "O": -2.2, "Sn": 4.03, "Zr": 4.99}}, "notes_on_the_results": {"remarks": ["3 of the 6 melts showed Bragg peaks at first, and ended amorphous only when cooled again, faster."]}, "run_times": ["r²SCAN+rVV10 relaxation, perturbation theory with a field and Allen–Feldman sums in our DFT code (96 atoms): 540 s on 16 vCPUs (AMD EPYC)."]}